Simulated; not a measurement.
{"formula": "ZnNi4O8", "space_group": "R-3m", "property": "effective masses", "method": {"name": "r²SCAN+U without spin–orbit coupling or phonons, as the bare bands' conductivity masses, averaged over each edge's carriers at 300 K", "program": "The DFT code and BoltzTraP2 26.3.1", "known_error": "We have no test on magnets, whose masses depend strongly on the functional and the U."}, "notes": ["A carrier's mass is the harmonic mean over directions.", "The distance to the next band is the least at one k-point, among the states within 0.1 eV of the edge.", "The masses are averaged over magnetic domains.", "The moments are held in their order, which a real crystal may have lost at 300 K. Another order, even of nearly the same energy, can halve or double a heavy mass.", "These masses can depend strongly on the U, and with the same U two codes differed by a quarter in one of our tests. Real carriers in such a crystal may hop as small polarons, which are left out.", "The remaining notes are on the crystal's structure and ground state.", "In our tests on oxides of divalent Mn or Ni, the gap in r²SCAN with a U was mostly too narrow, by up to 1.8 eV.", "r²SCAN+U can choose the wrong magnetic order, or give one to a crystal that really has none."], "caution": "Some of these results are doubtful; see the notes after them.", "values": {"electron_mass_mₑ": 1.3, "electron_masses_by_direction_mₑ": {"in the ab plane": 1.1, "along c": 1.7}, "electron_density_of_states_mass_mₑ": 2.1, "effective_density_of_conduction_states_at_300_K_per_cm3": 7.8e+19, "distance_to_the_next_conduction_band_of_its_spin_eV": 0.0, "hole_mass_mₑ": 1.1, "hole_masses_by_direction_mₑ": {"in the ab plane": 1.1, "along c": 1.1}, "hole_density_of_states_mass_mₑ": 2.3, "effective_density_of_valence_states_at_300_K_per_cm3": 8.9e+19, "distance_to_the_next_valence_band_of_its_spin_eV": 0.46}, "structure": {"cell": {"a": 5.654, "c": 14.817}, "sites": [["Zn", "3a", 0, 0, 0], ["Ni", "3b", 0, 0, 0.5], ["Ni", "9d", 0.5, 0, 0.5], ["O", "6c", 0, 0, 0.2305], ["O", "18h", 0.1539, 0.8461, 0.099]], "relaxed_in": "r²SCAN+U (U = 2.4 eV on Ni)", "starting_structure": "a calculated one from the Alexandria database"}, "ground_state": {"method": "r²SCAN+U", "program": "dft", "energy_above_hull_meV_per_atom": 85, "magnetic_order": "antiferromagnetic"}, "notes_on_the_results": {"notes": ["The gap of these bands, 0.29 eV, is well under HSE06's, 1.48, but HSE06 can overstate the gaps of such compounds, so either may be the nearer.", "The real crystal may be a metal, without these band edges.", "The magnetic cell is twice as large as the crystal's primitive cell. That folds the bands, so the next band can be the same one, brought from another wavevector."]}, "run_times": {"this_property": ["r²SCAN+U single point with band energies, 5 runs (26 atoms, 216 k-points, spin-polarised): from 84 s (bands at 63 k-points) to 3.5 min (bands at 320 k-points) on 16 vCPUs (AMD EPYC), summing to 13 min.", "BoltzTraP2, band interpolation and Boltzmann transport (26 atoms, 14 bands, 570 irreducible k-points): 9 s on 4 vCPUs (AMD EPYC).", "Together these used 3.6 vCPU-hours."]}}